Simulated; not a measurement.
{"formula": "Ba2Sn6Bi", "space_group": "P-3m1", "property": "relaxed structure and formation energy", "method": {"name": "r²SCAN", "program": "dft", "known_error": "On alloys and other crystals with few anions or none in our tests, it missed measured formation enthalpies by 0.05 eV per atom and volumes by 1.5% on average. Its competing phases and elements may have used any of our builds. Put on one zero, their energies agreed within 0.13 meV per atom in nine of ten, but about one magnetic run in fifty ended in another state."}, "notes": ["A learned potential took the relaxation's first steps, and DFT finished it. No distortion of lower symmetry was looked for, except any that an order of spins or orbitals brings, so the crystal may be unstable against one.", "The values with spin–orbit coupling rest on a further run, with no atom moved. All the others leave it out.", "The hull is built from a list of measured and predicted phases of these elements, in the same method. Most of those were relaxed by a learned potential and then loosely by DFT, which in a few left the potential's cell as it was.", "Without spin–orbit coupling, which lowers free atoms of Tl, Pb, Bi and Po, the cohesive energy is too high.", "The states at the Fermi level are averaged over about 0.1 eV.", "The formation energy is relative to bcc Ba, grey Sn and rhombohedral Bi.", "Our list of phases has no other structure of this formula, so none was compared.", "r²SCAN puts grey tin, the reference for Sn, about 0.1 eV per atom too far below white tin, the metal (against the real difference in Mehl et al., arXiv:2010.07168). So a metal's formation energy can be about 0.1 eV too high for each Sn atom, as our fit to measured intermetallics also finds, with a wide scatter. That changes its energy above the hull only where elemental Sn is a competing phase."], "structure": {"cell": {"a": 7.165, "c": 6.554}, "sites": [["Ba", "2d", "1/3", "2/3", 0.1455], ["Sn", "6i", 0.1885, 0.8115, 0.6526], ["Bi", "1a", 0, 0, 0]], "relaxed_in": "r²SCAN", "before_relaxation": {"source": "a calculated one from the Alexandria database", "space_group": "P-3m1", "cell": {"a": 7.155, "c": 6.689}, "sites": [["Ba", "2d", "1/3", "2/3", 0.148], ["Sn", "6i", 0.1873, 0.8127, 0.6555], ["Bi", "1a", 0, 0, 0]]}}, "values": {"formation_energy_eV_per_atom": -0.399, "energy_above_hull_meV_per_atom": 84, "cohesive_energy_eV_per_atom": 3.28, "band_gap_eV": 0.0, "states_at_fermi_level_per_eV_per_atom": 0.48, "unenhanced_sommerfeld_coefficient_mJ_per_K2_per_mol_of_atoms": 1.14, "density_g_per_cm3": 6.82, "volume_Å3_per_atom": 32.38, "magnetic_order": "none", "formation_energy_with_spin_orbit_eV_per_atom": -0.395, "band_gap_with_spin_orbit_eV": 0.0, "states_at_fermi_level_with_spin_orbit_per_eV_per_atom": 0.49, "dimensions_of_bonding": 3, "is_polar": false, "nearest_neighbours_Å": {"Sn–Sn": 3.08, "Sn–Bi": 3.26, "Ba–Sn": 3.7}, "neighbours": {"Ba": "12 Sn (3 at 3.70, 3 at 3.78 and 6 at 3.83 Å), 3 Bi at 4.25 Å and 3 Ba at 4.56 Å", "Sn": "4 Sn (2 at 3.08 and 2 at 3.11 Å), 1 Bi at 3.26 Å and 4 Ba (1 at 3.70, 1 at 3.78 and 2 at 3.83 Å)", "Bi": "6 Sn at 3.26 Å and 6 Ba at 4.25 Å"}, "lowest_mixture_of_other_formulas": [{"formula": "BaSn2", "space_group": "P-3m1", "share_of_atoms": 0.444, "formation_energy_eV_per_atom": -0.696, "structure_is_from": "the Materials Project"}, {"formula": "Sn", "share_of_atoms": 0.37}, {"formula": "Ba2Bi3", "space_group": "Immm", "share_of_atoms": 0.185, "formation_energy_eV_per_atom": -0.936, "structure_is_from": "the Materials Project"}], "energy_above_that_mixture_meV_per_atom": 84}, "notes_on_the_results": {"notes": ["No moments survive from a start with parallel spins."]}, "run_times": {"relaxation_and_ground_state": ["The learned potential PET-MAD, first guess at the structure, which DFT may not use (9 atoms): 11 s on 4 vCPUs (AMD EPYC).", "r²SCAN single point, 4 runs (9 atoms): from 11 s (150 k-points, light settings) to 22 s (384 k-points) on 4 vCPUs (AMD EPYC), summing to 63 s.", "r²SCAN relaxation (9 atoms, 150 k-points, 5 steps): 11 s on 16 vCPUs (AMD EPYC).", "r²SCAN single point with band energies (9 atoms, 180 k-points, bands at 116 k-points): 14 s on 16 vCPUs (AMD EPYC).", "r²SCAN single point with density of states (9 atoms, 80 k-points, 640-point k-mesh for the density of states): 24 s on 4 vCPUs (AMD EPYC).", "r²SCAN+SOC single point with density of states (9 atoms, 80 k-points, 640-point k-mesh for the density of states): 24 s on 16 vCPUs (AMD EPYC).", "Together these used 20 vCPU-minutes."]}}